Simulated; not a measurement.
{"formula": "YMg2Pd3", "space_group": "P4/mmm", "property": "Bader charges", "method": {"name": "r²SCAN, with Bader's analysis of the density", "program": "our DFT code", "known_error": "In our tests on over 100 crystals, our DFT code's and VASP's mean charges of an element differed by 0.01 e in the median, and by about 0.3 e at most, in perchlorates, where our DFT code's match a calculation with all the electrons."}, "notes": ["A Bader charge is not an oxidation state: in a salt it's usually smaller, and in an alloy it also counts how the atoms share the space.", "Our own script averages the atoms' charges, and gives any maximum of the density on a bond between two like atoms of a non-metal or metalloid to those atoms.", "Electrons between the atoms, as in an electride, count as an atom's unless the density has a maximum there."], "structure": {"cell": {"a": 3.311, "c": 9.694}, "sites": [["Y", "1a", 0, 0, 0], ["Mg", "2g", 0, 0, 0.3455], ["Pd", "1d", 0.5, 0.5, 0.5], ["Pd", "2h", 0.5, 0.5, 0.1885]], "relaxed_in": "r²SCAN", "starting_structure": "a calculated one from the Alexandria database"}, "values": {"mean_charges_e": {"Y": 1.62, "Mg": 1.57, "Pd": -1.59}, "mean_basin_volumes_Å3": {"Y": 14.8, "Mg": 5.8, "Pd": 26.6}}, "ground_state": {"method": "r²SCAN", "program": "our DFT code", "energy_above_hull_meV_per_atom": 43, "magnetic_order": "none"}, "run_times": {"this_property": ["Our DFT code, r²SCAN single point with Bader charges (6 atoms, 864 k-points): 13 s on 4 vCPUs (AMD EPYC)."]}}